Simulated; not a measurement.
{"fragment": "Ni(Me-amd)2", "formula": "NiC8H18N4", "covered_by": "Ni*, 36 in the cell, or 21.9 a nm²", "abbreviations": {"Me-amd": "N,N'-dimethylacetamidinate, C4H9N2"}, "face": "NiAl(110)", "about": "Part of a network of reactions for the thermal atomic layer deposition of NiAl on itself. The slab was cut from the crystal at rev-vdW-DF2's lattice (a = 2.881 Å), and is 6.2 Å thick, with its lowest 50% of atoms held and Al and Ni outermost. In rev-vdW-DF2 it had the lowest surface energy of 8 endings of 5 low-index faces that aren't polar, each in its smallest cell, at chemical potentials midway between those of the film's equilibria with its two neighbouring solids. In rev-vdW-DF2's tests of this slab with Cl, CO and an adatom, a finer k-mesh than the energies' moved an energy of adsorption by up to 0.02 eV (1.2%), a wider cell (where the site was the same) by 0.01 eV (1.1%), and more held layers by 0.04 eV (2.9%), where the percentages are of those energies' mean size.", "method": "Plane-wave PAW DFT in our DFT code. rev-vdW-DF2 made the structures and vibrations, from starts that learned potentials proposed, and r²SCAN+rVV10, optB88-vdW and RPBE are single points on those structures. optB88-vdW is close kin to rev-vdW-DF2, so their agreement shows little. RPBE has no dispersion, so it binds large fragments too weakly, to the slab and to each other. A star marks what is adsorbed. Energies are electronic, with no zero-point energy unless they say so. PET-MAD ran with D3 dispersion. The slab is Al56Ni56, with its lowest 56 atoms held, in a cell of 1.64 nm² by 27.5 Å, with a dipole correction. Its k-mesh is 2×2 shifted for structures and 3×3 for energies, which are extrapolated from a Gaussian smearing of 0.2 eV. Each energy had a search for lower electronic states. rev-vdW-DF2's also tested for a magnet, and the other methods have spin only where it found one. In a bond or a structure the slab's atoms are marked (s) and the layer's (l), and z is from the slab's highest atom under the layer alone. Atoms count as bonded within 1.22 times the sum of their covalent radii plus 0.1 Å, and hollows of different stacking aren't told apart. Wavenumbers are with the slab held still, so by the reduced mass the stretch of a bond to one of its atoms is too low, by up to about half where that atom is much the lighter. The layer is held still too, so the stretch of a heavy atom's bond to one of its light atoms can be several times too low. The layer serves as the surface. Its atoms stay near their places in the lowest arrangement found in which all touch the slab, and none of the slab's moves by over about 1.8 Å. Each energy is taken against that layer alone. Whatever the equation names is added to the whole layer. Whether such a layer would form, or last at a process's temperature, isn't tested here.", "the_layer_alone_in_rev-vdW-DF2": {"copies_by_their_bonds": {"Ni to 2 Al and 1 Ni": 16, "Ni to 2 Al and 2 Ni": 6, "Ni to 1 Al": 6, "Ni to 1 Al and 2 Ni": 4, "Ni to 1 Ni": 4}, "contacts_of_bonding_length_between_copies": {"Ni–Ni": 108}}, "known_errors": ["Against 9 binding energies of H, O and small molecules on Ru, Rh and Ir, derived from measurements, the mean absolute error was 0.33 eV (29% of the mean size) in rev-vdW-DF2, 0.49 (43%) in r²SCAN+rVV10, 0.33 (29%) in optB88-vdW and 0.29 (25%) in RPBE. In rev-vdW-DF2, all of them were too strong. RPBE's error is mostly that of NH₃ and two alkanes, which it binds too weakly or not at all. In rev-vdW-DF2, 7 differences between them of over 0.2 eV (0.61 on average) were 25% off, and 100% had the right sign. So rev-vdW-DF2 missed our pass mark (0.2 eV and 25%, with differences under 50% off and 85% right in sign). Trends between faces are barely tested. No measured case had a halogen, a precursor or a large ligand, or was on Mo or a compound.", "In all 26 whole reactions that were checked against tabulated enthalpies (of metal halides, carbonyls and RuO₄), all four methods put the way from the gaseous precursor to the film too far uphill, by a mean 1.6 to 1.9 eV a molecule (47% to 57% of the mean size). Their spread doesn't show this error, and how it's shared among the steps is unknown.", "That check is of clean faces. Among spectators only two values were checked, water's binding among O on Ru and CO's barrier to burning among O on Rh (with 0.44 of a layer, against the measured 0.5), and the mean absolute error was 0.18 eV (20% of the mean size) in rev-vdW-DF2, 0.33 (37%) in r²SCAN+rVV10, 0.18 (21%) in optB88-vdW and 0.27 (30%) in RPBE. These are too few for a pass.", "A lower arrangement may exist. A fragment that is no step's reactant has seldom had such a start.", "Of 161 random states and tops on covered faces, a search twice as long from another seed found one lower by over 0.1 eV for 29 (18%), by 1.12 eV at most, and only a higher one for 25. It found one for 1 of the 2 that had none.", "In 14 random cases with no spin in the narrower cells, VASP's r²SCAN+rVV10 gave the saddles' heights over their two ends within 0.008 eV of this program's on average (1.0% of their mean size), and 0.04 eV at worst."], "search": "The learned potential PET-MAD relaxed 112 starts, and then 96 changes to the lowest. The starts brought the free molecule down onto the layer, and as that could bond its centre to the surface, 72 more were docked. Another learned potential relaxed the lowest again, with more starts. DFT relaxed 5 of the proposed structures.", "reaction": "Ni(Me-amd)2(g) → Ni(Me-amd)2*", "its_energy_eV": {"covered": {"rev-vdW-DF2": -3.87, "r²SCAN+rVV10": -4.18, "optB88-vdW": -4.03, "RPBE": -1.31, "range": "2.87 eV, 86% of their mean size (0.31 eV without RPBE)", "signs": "agree"}, "clean": {"rev-vdW-DF2": -3.33, "r²SCAN+rVV10": -3.45, "optB88-vdW": -3.51, "RPBE": -0.98}}, "rise_from_the_clean_face_eV": {"rev-vdW-DF2": -0.54, "r²SCAN+rVV10": -0.73, "optB88-vdW": -0.52, "RPBE": -0.33, "range": "0.40 eV, 75% of their mean size (0.21 eV without RPBE)", "signs": "agree"}, "in_rev-vdW-DF2": {"bonded": "N to 1 Ni (×4); C to 1 Ni (×2)", "bonded_on_the_clean_face": "Ni to 2 Al and 2 Ni; N to 1 Al (×4)", "bonds_to_the_slab_Å": {"N6–Ni(l)": [1.94], "C7–Ni(l)": [2.02], "N12–Ni(l)": [1.89], "N21–Ni(l)": [1.91], "C22–Ni(l)": [2.04], "N27–Ni(l)": [1.94]}, "own_bonds_Å": {"Ni1–N6": 1.9, "C2–N6": 1.46, "N6–C7": 1.38, "C7–C8": 1.49, "Ni1–N12": 1.95, "C7–N12": 1.43, "N12–C13": 1.47, "Ni1–N21": 1.95, "C17–N21": 1.47, "N21–C22": 1.43, "C22–C23": 1.49, "Ni1–N27": 1.9, "C22–N27": 1.38, "N27–C28": 1.46}, "bader_charge_e": -0.21, "bader_charges_e": {"Ni1": 0.78, "C2": 0.33, "N6": -1.04, "C7": 0.64, "C8": 0.02, "N12": -0.98, "C13": 0.32, "C17": 0.32, "N21": -0.99, "C22": 0.65, "C23": 0.02, "N27": -1.05, "C28": 0.33}, "work_function_eV": {"the_layer_alone": 5.33, "with_it": 3.75}, "moment_of_the_cell_μB": {"the_layer_alone": 5.74, "with_it": 5.61}, "wavenumbers_cm-1": "61 77 85 110 128 144 151 162 171 176 181 197 206 208 216 223 232 237 248 249 304 309 316 317 348 362 412 416 457 517 522 527 531 579 585 739 740 874 878 995 997 1013 1016 1077 1078 1081 1089 1101 1102 1119 1121 1126 1128 1224 1228 1334 1336 1358 1359 1385 1386 1394 1395 1407 1410 1413 1416 1423 1426 1429 1431 1433 1436 1442 1448 2901 2901 2902 2903 2907 2909 2967 2973 2974 2976 2991 2994 3014 3016 3031 3033 3038 3042", "structure_Å": "Ni1 0.00 0.00 4.38; C2 2.74 1.14 5.14; H3 3.32 0.34 4.68; H4 2.61 0.93 6.22; H5 3.31 2.08 5.03; N6 1.44 1.23 4.49; C7 0.61 2.33 4.59; C8 0.94 3.63 5.26; H9 1.97 3.93 5.03; H10 0.27 4.42 4.89; H11 0.83 3.54 6.35; N12 -0.72 1.81 4.51; C13 -1.69 2.28 5.51; H14 -1.87 3.36 5.40; H15 -2.64 1.76 5.35; H16 -1.33 2.07 6.53; C17 1.71 -2.35 5.26; H18 1.40 -2.20 6.31; H19 2.67 -1.85 5.10; H20 1.87 -3.43 5.08; N21 0.72 -1.81 4.33; C22 -0.61 -2.34 4.38; C23 -0.92 -3.66 5.00; H24 -1.95 -3.96 4.78; H25 -0.79 -3.62 6.10; H26 -0.25 -4.44 4.59; N27 -1.44 -1.24 4.37; C28 -2.75 -1.22 5.02; H29 -3.32 -2.13 4.80; H30 -3.32 -0.37 4.64; H31 -2.62 -1.12 6.12; Ni(l) 1.25 1.97 2.71; Ni(l) -1.20 1.91 2.69; Ni(l) 1.26 -1.78 2.49; Ni(l) -1.25 -1.81 2.53"}, "notes": ["Ni(Me-amd)2* is bound differently on the clean face (Ni to 2 Al and 2 Ni; N to 1 Al (×4)), so the two faces' values are of unlike states."], "doubts": ["Some of these results are doubtful; see the notes after them."], "notes_on_the_results": {"doubts": ["Ni(Me-amd)2* moves an atom of the slab or the layer by 1.0 Å, so it doesn't simply lie on the face as that was cut.", "Ni(Me-amd)2* has a moment in r²SCAN+rVV10 and RPBE that differs from rev-vdW-DF2's by over 2 μB, so that energy may include the slab's own magnetism.", "Ni(Me-amd)2* had the program's warning on its electronic state: unconfirmed state.", "The layer alone has a moment in r²SCAN+rVV10 and RPBE that differs from rev-vdW-DF2's by over 2 μB, so that energy may include the slab's own magnetism.", "The layer alone had the program's warning on its electronic state: unconfirmed state."]}, "run_times": ["a search for a fragment's layers with the learned potential PET-MAD (151 atoms): 4,336 s on 16 vCPUs (AMD EPYC).", "anneals by molecular dynamics, and relaxations with a learned potential, and not DFT (148 atoms): 65 s on one shared H100.", "relaxations with a learned potential, and not DFT, 2 runs (148 to 179 atoms): 2 to 49 s each on one shared H100.", "rev-vdW-DF2 relaxation of a slab in our DFT code, 10 runs (148 to 179 atoms): 333 to 2,180 s each on 16 vCPUs (AMD EPYC, Intel Xeon).", "rev-vdW-DF2 single point on a slab in our DFT code, with a search for lower electronic states, 4 runs (148 to 179 atoms): 835 to 2,958 s each on 32 vCPUs (AMD EPYC, Intel Xeon).", "a search for a fragment's poses with the learned potential PET-MAD (179 atoms): 4,964 s on 16 vCPUs (AMD EPYC).", "r²SCAN+rVV10 single point on a slab in our DFT code, with a search for lower electronic states, 2 runs (148 to 179 atoms): 904 to 1,751 s each on 32 vCPUs (AMD EPYC, Intel Xeon).", "optB88-vdW single point on a slab in our DFT code, with a search for lower electronic states, 2 runs (148 to 179 atoms): 424 to 1,292 s each on 32 vCPUs (AMD EPYC, Intel Xeon).", "RPBE single point on a slab in our DFT code, with a search for lower electronic states, 2 runs (148 to 179 atoms): 312 to 2,216 s each on 32 vCPUs (AMD EPYC, Intel Xeon).", "rev-vdW-DF2 single point on a slab in our DFT code, with a search for lower electronic states (148 atoms): 471 s on 16 vCPUs (AMD EPYC).", "a run of our DFT code that needed more memory (179 atoms): 283 s on 16 vCPUs (AMD EPYC).", "rev-vdW-DF2 force constants of an adsorbate by finite differences in our DFT code, 6 runs (179 atoms): 1,794 to 6,550 s each on 16 vCPUs (AMD EPYC, Intel Xeon)."]}